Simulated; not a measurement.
{"title": "HF breaking the Si–N back bond (to *N) of (*N)₂(*NH)SiF, with NH₃ as the proton's relay, on β-Si₃N₄(0001) with 6.0 F and 6.0 NH per nm²", "sort": "cleavage of a back bond", "process": "chemical etching, by neutral molecules or atoms in a vacuum, with no ions, light or solvent", "equation": "(*N)₂(*NH)SiF + HF(g) + NH₃(g) → (*N)(*NH)SiF₂ + *NH + NH₃(g)", "notation": "A star marks an atom that is bound to the rest of the solid, a dot a dangling bond, and (g) one molecule or atom in the gas.", "surface": "β-Si₃N₄(0001) with 6.0 F and 6.0 NH per nm².", "molecules": ["HF, hydrogen fluoride", "NH₃, ammonia"], "series": [{"series": "A molecule breaks one of a surface atom's bonds (the etchant: HF; the surface: β-Si₃N₄(0001) with 6.0 F and 6.0 NH per nm²; the site: 1; the bond: to *N (a back bond); the atom's end groups: F; the atom's bonds to the solid: 3)", "what_changes": "the proton's relay", "here": "NH₃"}, {"series": "A molecule breaks one of a surface atom's bonds (the etchant: HF; the proton's relay: NH₃; the surface: β-Si₃N₄(0001) with 6.0 F and 6.0 NH per nm²; the site: 1; the atom's end groups: F; the atom's bonds to the solid: 3; the kind of bond: one to the solid)", "what_changes": "the bond", "here": "to *N (a back bond)"}, {"series": "A molecule breaks one of a surface atom's bonds (the etchant: HF; the proton's relay: NH₃; the atom's end groups: F; the atom's bonds to the solid: 3; the kind of bond: one to the solid)", "what_changes": "the surface and its site, and where an atom has unlike bonds the one that breaks", "here": "β-Si₃N₄(0001) with 6.0 F and 6.0 NH per nm²; site 1; (*N)₂(*NH)SiF; bond to *N (a back bond)"}, {"series": "A molecule breaks one of a surface atom's bonds (the etchant: HF; the proton's relay: NH₃; the surface: β-Si₃N₄(0001) with 6.0 F and 6.0 NH per nm²; the site: 1; the atom's end groups at first: F; the kind of bond: one to the solid; the earlier steps' gas: HF)", "what_changes": "the number of earlier steps on that atom, and where an atom has unlike bonds the one that breaks", "here": "0, (*N)₂(*NH)SiF, bond to *N (a back bond)"}], "method": {"slab": "The slab was cut from the bulk crystal, with five atomic planes. Its lowest layers are held at the bulk's places, and their cut bonds are capped with H. Its top was annealed with the learned potential PET-MAD-S 1.6, and r²SCAN+rVV10 then chose among several forms. For this record DFT relaxed all but the 60 held atoms of the slab's 141 (Si₄₅N₆₀H₂₇F₉), in a periodic cell of 13.16 by 13.16 Å at 120° (1.50 nm²) that is 25 Å high. The cell's sides and the held atoms' places were set beforehand, with our DFT code, another plane-wave PAW code.", "dft": "Plane-wave PAW DFT in VASP 6.6.1, with a cutoff of 500 eV, the Γ point alone, Gaussian smearing of 0.01 eV and a dipole correction. Each gas is one molecule in a box, at the same cutoff. The PAW datasets are VASP's F_GW_new, H_GW, N_GW_new and Si, whose projectors are applied in real space on slabs. Structures were converged on r²SCAN+rVV10's own forces, to 0.03 eV/Å unless a doubt says otherwise, by our optimiser, in which a learned potential only chooses the next point. Each energy is then a single point from a fresh start, with its total moment held at a whole number. Where a closed shell on a slab had orbitals that polarise easily, or a narrow gap, a start with opposed moments was tried too, and a triplet if that won, if the gap was narrow or, in r²SCAN+rVV10, if one atom had filled and empty levels close together. A molecule with a small gap was tried at other total moments. Other methods began from r²SCAN+rVV10's moments, and on a slab kept an open shell's total. The lowest state is given, and that search can miss a lower one. The values in HSE06-D3(BJ), rev-vdW-DF2 and RPBE are such single points on r²SCAN+rVV10's structures, and not those methods' own minima or saddles. RPBE has no dispersion term, so can put a state that dispersion binds, as it does a large adsorbed molecule, far too high. Short launches in RPBE start each run, seed its spins, and print the charges of r²SCAN+rVV10's orbitals, which they then hold still. Their energies and forces, of which VASP can warn, aren't used. HSE06's exact exchange is on VASP's coarser grid (PRECFOCK = Fast), which by an estimate puts about 1% of such cases off by 0.02 to 0.05 eV, or over 10% of a small value.", "search": "Paths were searched with the potential PET-MAD (PET-MAD-S 1.6, learned from r²SCAN without spin), with D3(BJ) added. From 2 choices of reacting atoms it relaxed 157 poses with the bonds half made, tried to climb from 9 of them to saddles, and drove the bonds from 16 other starts, and found 23 paths, repeats included. 4 of the lowest paths were then tried in DFT. The record gives one that runs downhill from the gas if there is one, and otherwise the lowest, preferring those without side reactions. Each saddle has a negative curvature in DFT, and was followed down on both sides. A lower path, or another reaction altogether, may exist. Any barrier between the gas and the path's start wasn't searched for in DFT. Beside those counts, a second search from 24 new starts, with another learned potential, offered DFT one further path. The path that is given came from it. Adsorbed forms were then sought again, by 234 relaxations on PET-MAD, this time also keeping those in which a proton passes to a base. DFT relaxed none of the new forms.", "clusters": "A value “on a cluster” is the slab's in HSE06-D3(BJ), plus the named method's less HSE06-D3(BJ)'s on H14F2N4Si3, which is cut from each structure around the reacting atoms, with H on its 9 cut bonds. A gas is its own cluster. Those runs are PySCF's, all-electron and scalar-relativistic (X2C), with density fitting and no counterpoise correction. The functionals are in x2c-TZVPPall with added diffuse functions, and the VV10 and rVV10 terms are evaluated on densities that were converged without them. CCSD(T) is on restricted Hartree–Fock orbitals in x2c-TZVPPall, with a frozen core, and without the empty natural orbitals that MP2 and HSE06 hardly fill. MP2 adds those orbitals and the step to x2c-QZVPPall with diffuse functions, without extrapolating. Whatever the cluster leaves out, such as most of a molecule's binding by dispersion, stays the hybrid's. As a test of the cut, the change from r²SCAN+rVV10 to HSE06-D3(BJ) in the barrier differs by 0.01 eV between cluster and slab, or 1% of that value. In six steps of deposition, ωB97M-V's values on a cluster lay a mean 0.07 eV (6%) from its values on the whole slab in our DFT code, mostly binding more, and 0.19 eV (25%) for one adsorption.", "zero_point_terms": "They are harmonic, from the vibrations of 14 atoms at and around the reacting bonds, with all the others held. DFT's are from central differences of 0.03 Å, which soften the turning of an X–H, so that a free H₂'s or HF's reads up to about 200i cm⁻¹. "}, "known_errors": ["Where 17 saddles from the same search were set against experiments, mostly for small molecules on silicon and metals, r²SCAN+rVV10's energy from the gas was off by 0.38 eV on average (70% of their mean size), and too low in 16. Against seven measured activation energies of eliminations from silanes, halodisilanes and germanes in the gas, r²SCAN+rVV10 with zero-point terms was off by 0.18 eV on average (8%), and missed our mark on the changes between like reactions (0.28 eV off, or about 100% of their mean size). On those molecules ωB97M-V (7%) and CCSD(T) (5%) met our marks. The highest step of one atom's removal didn't predict the measured activation energies of eight whole etches of Si and SiO₂, and missed our mark. Three of those, all by halogens or their atoms, had a stage for which no path to a stable product was found, and the other five were off by 0.8 eV on average (about 80%). These checks, and any counts of repeated searches, are from calculations in our DFT code, another code. The quickest 26 of 28 steps that were searched afresh in both codes had the same sort of outcome, though in one a search found only a part of the path. Their r²SCAN+rVV10 barriers and other energies differed by a mean 0.018 eV (under 2%), and by at most 0.05 eV but for two reaction energies (0.13 and 0.28 eV), whose searches probably found different products. The other 2 weren't compared.", "In a random 44 steps with a whole barrier, a harder search from another seed moved that by a mean 0.04 eV (3%), and lowered no highest saddle by over 0.05 eV, but in two it found only a barrier 0.3 or 0.5 eV (5 or 48%) higher. Of eight with a partial or stray path, it lowered one by 1.05 eV (75% of those barriers' mean). Of 11 with no barrier, it gave a saddle in one. ", "Energies are electronic ones, extrapolated to no smearing, with no zero-point, thermal or entropy terms and no spin–orbit coupling. They hold for this slab and coverage, and the slab's size wasn't varied for this case.", "A lower adsorbed form may still lie nearby. "], "reacting_bonds": {"mechanism_searched": "The reacting Si atom gains F, and the N atom from which it parts gains H. The proton goes by way of NH₃, which takes it and gives up one of its own.", "site_and_mechanism": "by a relay", "bonds_to_form": ["Si85–F142", "N144–H143", "N94–H145"], "bonds_to_break": ["F142–H143", "N144–H145", "Si85–N94"]}, "outcome": "Two saddles were found on the path. The step's largest rise is from the path's start to the products apart.", "values": [{"quantity": "barrier", "definition": "The energy of saddle 2 less that of the path's start. It's the path's largest rise from a minimum to a later saddle.", "eV": {"r²SCAN+rVV10": 1.22, "CCSD(T) on a cluster": 1.28, "HSE06-D3(BJ)": 1.31, "rev-vdW-DF2": 1.18, "RPBE": 1.39, "ωB97M-V on a cluster": 1.22}, "agreement": "The slab's 3 methods with dispersion span 0.13 eV, or 11% of r²SCAN+rVV10's value.", "zero_point_term_to_add_eV": {"r²SCAN+rVV10": 0.01}}, {"quantity": "saddle's energy from the gas", "definition": "The energy of saddle 2 less that of the reactants apart. It's negative where the saddle lies below the gas's level.", "eV": {"r²SCAN+rVV10": -0.05, "CCSD(T) on a cluster": 0.29, "HSE06-D3(BJ)": 0.18, "rev-vdW-DF2": 0.02, "RPBE": 0.84, "ωB97M-V on a cluster": 0.17}, "agreement": "The slab's 3 methods with dispersion disagree on the sign, and span 0.23 eV. RPBE, without dispersion, has the opposite sign to r²SCAN+rVV10. CCSD(T) on a cluster has the opposite sign to r²SCAN+rVV10. ωB97M-V on a cluster has the opposite sign to r²SCAN+rVV10.", "zero_point_term_to_add_eV": {"r²SCAN+rVV10": 0.16}}, {"quantity": "reverse barrier", "definition": "The energy of saddle 2 less that of the path's end. It's the largest such rise on the way back from the path's end.", "eV": {"r²SCAN+rVV10": 0.23, "CCSD(T) on a cluster": 0.35, "HSE06-D3(BJ)": 0.26, "rev-vdW-DF2": 0.08, "RPBE": 0.11, "ωB97M-V on a cluster": 0.3}, "agreement": "The slab's 3 methods with dispersion span 0.18 eV, or 78% of r²SCAN+rVV10's value.", "zero_point_term_to_add_eV": {"r²SCAN+rVV10": 0.0}}, {"quantity": "largest rise", "definition": "Each method's own largest rise from one state to a later one, between the reactants and the products, among the states that it calculated. In r²SCAN+rVV10 it's from the path's start to the products apart. In r²SCAN+rVV10 its surface after the step lies 0.35 eV above the lowest product found, so a better way to the gas may need up to that much less.", "eV": {"r²SCAN+rVV10": 1.28, "CCSD(T) on a cluster": 1.28, "HSE06-D3(BJ)": 1.33, "rev-vdW-DF2": 1.39, "RPBE": 1.39, "ωB97M-V on a cluster": 1.22}, "agreement": "The slab's 3 methods with dispersion span 0.11 eV, or 9% of r²SCAN+rVV10's value.", "zero_point_term_to_add_eV": {"r²SCAN+rVV10": -0.03}}, {"quantity": "adsorption energy", "definition": "The energy of the path's start less that of the reactants apart. It's negative where the gas binds, before it reacts. Only places near the reacting sites were searched.", "eV": {"r²SCAN+rVV10": -1.27, "CCSD(T) on a cluster": -0.99, "HSE06-D3(BJ)": -1.13, "rev-vdW-DF2": -1.16, "RPBE": -0.55, "ωB97M-V on a cluster": -1.05}, "agreement": "The slab's 3 methods with dispersion agree on the sign, and span 0.14 eV, or 11% of r²SCAN+rVV10's value. RPBE, without dispersion, has the same sign as r²SCAN+rVV10.", "zero_point_term_to_add_eV": {"r²SCAN+rVV10": 0.16}}, {"quantity": "reaction energy", "definition": "The energy of the products apart less that of the reactants apart. It's negative where the step releases energy. The surface after was relaxed from this path's end, and may not be in its lowest form.", "eV": {"r²SCAN+rVV10": 0.01, "CCSD(T) on a cluster": 0.18, "HSE06-D3(BJ)": 0.2, "rev-vdW-DF2": 0.23, "RPBE": 0.8, "ωB97M-V on a cluster": 0.13}, "agreement": "The slab's 3 methods with dispersion agree on the sign, and span 0.22 eV.", "zero_point_term_to_add_eV": {"r²SCAN+rVV10": 0.13}}, {"quantity": "reaction energy to the lowest product found", "definition": "The same equation's energy, to the lowest product found, which another step's search on this surface had reached, and DFT relaxed again here. No path to that product was calculated. This case's series take this value. Its route or site: by a relay. In it N79 is bonded to H145, Si43 and Si67; Si85 is bonded to F142, F133, N99 and N94; F142 is bonded to Si85; H145 is bonded to N79.", "eV": {"r²SCAN+rVV10": -0.34, "HSE06-D3(BJ)": -0.14, "rev-vdW-DF2": -0.18, "RPBE": 0.08}, "agreement": "The slab's 3 methods with dispersion agree on the sign, and span 0.20 eV, or 59% of r²SCAN+rVV10's value. RPBE, without dispersion, has the opposite sign to r²SCAN+rVV10."}, {"quantity": "reaction energy before anything leaves", "definition": "The energy of the path's end less that of the reactants apart.", "eV": {"r²SCAN+rVV10": -0.28, "CCSD(T) on a cluster": -0.06, "HSE06-D3(BJ)": -0.08, "rev-vdW-DF2": -0.06, "RPBE": 0.73, "ωB97M-V on a cluster": -0.13}, "agreement": "The slab's 3 methods with dispersion agree on the sign, and span 0.22 eV, or 79% of r²SCAN+rVV10's value. RPBE, without dispersion, has the opposite sign to r²SCAN+rVV10.", "zero_point_term_to_add_eV": {"r²SCAN+rVV10": 0.16}}, {"quantity": "desorption energy of what leaves", "definition": "The energy of the products apart less that of the path's end. It includes the surface's relaxation afterwards, and no barrier to it was searched for. In r²SCAN+rVV10 its surface after the step lies 0.35 eV above the lowest product found, so a better way to the gas may need up to that much less.", "eV": {"r²SCAN+rVV10": 0.29, "CCSD(T) on a cluster": 0.24, "HSE06-D3(BJ)": 0.28, "rev-vdW-DF2": 0.29, "RPBE": 0.08, "ωB97M-V on a cluster": 0.27}, "agreement": "The slab's 3 methods with dispersion agree on the sign, and span 0.01 eV, or 3% of r²SCAN+rVV10's value. RPBE, without dispersion, has the same sign as r²SCAN+rVV10.", "zero_point_term_to_add_eV": {"r²SCAN+rVV10": -0.04}}], "rate_constants": {"about": "log₁₀ of rates in s⁻¹ over one saddle at one site, by harmonic transition-state theory. Each takes its method's energies, and r²SCAN+rVV10's quantum vibrations of the atoms that the zero-point terms cover, with those under 50 cm⁻¹ raised to that. The spread is that of the methods with dispersion. It isn't the whole error, since tunnelling, other paths, anharmonic motion and the other atoms' entropy are left out. None is given where a barrier is too low for the theory, or from a molecule that the method binds by under 3kT. They haven't been checked against measurements, and aren't rates of growth or etching.", "tables": [{"of": "From the path's start over saddle 2. The molecule can desorb instead, so this doesn't rank gases by how readily they react.", "rates": [{"celsius": 25, "log10_per_second": {"r²SCAN+rVV10": -8.8, "CCSD(T) on a cluster": -9.8, "HSE06-D3(BJ)": -10.3, "rev-vdW-DF2": -8.1, "RPBE": -11.6, "ωB97M-V on a cluster": -8.8}, "spread_in_decades": 2.2}, {"celsius": 250, "log10_per_second": {"r²SCAN+rVV10": 0.1, "CCSD(T) on a cluster": -0.5, "HSE06-D3(BJ)": -0.8, "rev-vdW-DF2": 0.4, "RPBE": -1.5, "ωB97M-V on a cluster": 0.0}, "spread_in_decades": 1.2}, {"celsius": 600, "log10_per_second": {"r²SCAN+rVV10": 4.8, "CCSD(T) on a cluster": 4.4, "HSE06-D3(BJ)": 4.3, "rev-vdW-DF2": 5.0, "RPBE": 3.8, "ωB97M-V on a cluster": 4.8}, "spread_in_decades": 0.7}]}, {"of": "Backwards from the path's end over saddle 2. The molecule can desorb instead, so this doesn't rank gases by how readily they react.", "rates": [{"celsius": 25, "log10_per_second": {"r²SCAN+rVV10": 7.9, "CCSD(T) on a cluster": 6.0, "HSE06-D3(BJ)": 7.5, "rev-vdW-DF2": 10.5, "RPBE": null, "ωB97M-V on a cluster": 6.7}, "spread_in_decades": 4.5}, {"celsius": 250, "log10_per_second": {"r²SCAN+rVV10": 9.5, "CCSD(T) on a cluster": 8.3, "HSE06-D3(BJ)": 9.2, "rev-vdW-DF2": 10.9, "RPBE": null, "ωB97M-V on a cluster": 8.8}, "spread_in_decades": 2.6}, {"celsius": 600, "log10_per_second": {"r²SCAN+rVV10": 10.3, "CCSD(T) on a cluster": null, "HSE06-D3(BJ)": 10.1, "rev-vdW-DF2": 11.1, "RPBE": null, "ωB97M-V on a cluster": 9.8}}]}]}, "states": {"about": "All of these are r²SCAN+rVV10's, unless a key names another method. An atom's number is its place in the cell, and a bonded neighbour is any atom within about 1.3 times the sum of the covalent radii, which at a saddle can be a mere contact. Energies count from the surface before the step, with any arriving gas far away. An imaginary wavenumber is from DFT's curvature along a direction that the optimiser's model gave, so its size is roughly a lower limit. Stiff vibrations are the harmonic ones above 1300 cm⁻¹, of the atoms around the reacting bonds alone. A slab's gap and edges are those of the whole thin slab at its k-points, surface states and underside included, so they aren't the material's own. Where a molecule has no bound empty level, its LUMO is a state of its box. The dipole is the whole cell's, and is positive where its positive end is on top. Bader's charges are from VASP's smooth valence density, in basins that critic2 found, and in tests lay up to 0.23 e from those of our DFT code (about 6% of Si's, and 10% of H's). ", "in_order": [{"state": "the surface before the step", "is": "a minimum", "lengths_Å": {"Si85–N94": 1.71}, "stiff_vibrations_per_cm": [3535], "bonded_neighbours_Å": {"Si85": "F133 1.60, N99 1.69, N94 1.71, N79 1.72", "N94": "Si88 1.71, Si91 1.71, Si85 1.71"}, "bader_charges_e": {"Si85": 3.15, "N94": -2.32}, "gap_eV": {"r²SCAN+rVV10": 4.59, "HSE06-D3(BJ)": 4.98}, "band_edges_from_the_vacuum_eV": {"r²SCAN+rVV10": {"highest_filled": -6.26, "lowest_empty": -1.67}, "HSE06-D3(BJ)": {"highest_filled": -6.93, "lowest_empty": -1.95}}, "dipole_e_Å": -0.95}, {"state": "the first arriving gas", "is": "a molecule of HF", "lengths_Å": {"F142–H143": 0.92}, "stiff_vibrations_per_cm": [4055], "bonded_neighbours_Å": {"F142": "H143 0.92", "H143": "F142 0.92"}, "bader_charges_e": {"F142": -0.77, "H143": 0.77}, "homo_lumo_gap_eV": {"r²SCAN+rVV10": 9.72, "HSE06-D3(BJ)": 10.73}}, {"state": "the second arriving gas", "is": "a molecule of NH₃", "lengths_Å": {"N144–H145": 1.01}, "stiff_vibrations_per_cm": [1663, 1665, 3449, 3570, 3574], "bonded_neighbours_Å": {"N144": "H146 1.01, H145 1.01, H147 1.01", "H145": "N144 1.01"}, "bader_charges_e": {"N144": -1.23, "H145": 0.41}, "homo_lumo_gap_eV": {"r²SCAN+rVV10": 6.21, "HSE06-D3(BJ)": 6.75}}, {"state": "the path's start", "is": "a minimum", "energy_eV": -1.27, "lengths_Å": {"Si85–F142": 4.44, "N144–H143": 1.48, "N94–H145": 3.67, "F142–H143": 1.02, "N144–H145": 1.02, "Si85–N94": 1.71}, "stiff_vibrations_per_cm": [1647, 1658, 2303, 3444, 3467, 3550, 3577], "bonded_neighbours_Å": {"Si85": "F133 1.61, N99 1.69, N94 1.71, N79 1.72", "N94": "Si85 1.71, Si88 1.71, Si91 1.72", "F142": "H143 1.02", "H143": "F142 1.02", "N144": "H146 1.01, H147 1.02, H145 1.02", "H145": "N144 1.02"}, "bader_charges_e": {"Si85": 3.15, "N94": -2.32, "F142": -0.8, "H143": 0.7, "N144": -1.26, "H145": 0.46, "sum over the atoms from the gas": 0.03}, "gap_eV": {"r²SCAN+rVV10": 4.63, "HSE06-D3(BJ)": 5.02}, "dipole_e_Å": -0.4}, {"state": "saddle 1", "is": "a saddle", "energy_eV": -0.18, "lengths_Å": {"Si85–F142": 1.71, "N144–H143": 1.02, "N94–H145": 1.23, "F142–H143": 2.01, "N144–H145": 1.42, "Si85–N94": 1.85}, "angles_deg": {"H143–F142–Si85": 119, "N94–Si85–F142": 95, "F142–H143–N144": 118, "H145–N144–H143": 101, "N144–H145–N94": 177, "Si85–N94–H145": 100}, "imaginary_wavenumber_per_cm": 489, "stiff_vibrations_per_cm": [1502, 1539, 1641, 1663, 3429, 3522, 3550, 3585], "bonded_neighbours_Å": {"Si85": "F133 1.67, F142 1.71, N99 1.73, N79 1.85, N94 1.85", "N94": "H145 1.23, Si88 1.78, Si91 1.78, Si85 1.85", "F142": "Si85 1.71", "H143": "N144 1.02", "N144": "H147 1.01, H146 1.01, H143 1.02", "H145": "N94 1.23"}, "bader_charges_e": {"Si85": 3.18, "N94": -2.17, "F142": -0.86, "H143": 0.51, "N144": -1.26, "H145": 0.52}, "gap_eV": {"r²SCAN+rVV10": 4.58, "HSE06-D3(BJ)": 4.97}, "dipole_e_Å": -0.37}, {"state": "intermediate 1", "is": "a minimum", "energy_eV": -0.19, "lengths_Å": {"Si85–F142": 1.7, "N144–H143": 1.02, "N94–H145": 1.12, "F142–H143": 2.09, "N144–H145": 1.63, "Si85–N94": 1.87}}, {"state": "saddle 2", "is": "a saddle", "energy_eV": -0.05, "lengths_Å": {"Si85–F142": 1.66, "N144–H143": 1.02, "N94–H145": 1.08, "F142–H143": 2.59, "N144–H145": 1.76, "Si85–N94": 1.98}, "angles_deg": {"H143–F142–Si85": 89, "N94–Si85–F142": 132, "F142–H143–N144": 128, "H145–N144–H143": 107, "N144–H145–N94": 166, "Si85–N94–H145": 94}, "stiff_vibrations_per_cm": [1338, 1650, 1656, 2518, 3437, 3491, 3554, 3571], "bonded_neighbours_Å": {"Si85": "F142 1.66, F133 1.68, N79 1.76, N99 1.76, N94 1.98", "N94": "H145 1.08, Si91 1.79, Si88 1.80, Si85 1.98", "F142": "Si85 1.66", "H143": "N144 1.02", "N144": "H146 1.01, H147 1.01, H143 1.02", "H145": "N94 1.08"}, "bader_charges_e": {"Si85": 3.18, "N94": -2.1, "F142": -0.86, "H143": 0.46, "N144": -1.25, "H145": 0.53}, "gap_eV": {"r²SCAN+rVV10": 4.57, "HSE06-D3(BJ)": 4.97}, "dipole_e_Å": -0.45}, {"state": "the path's end", "is": "a minimum", "energy_eV": -0.28, "lengths_Å": {"Si85–F142": 1.6, "N144–H143": 1.01, "N94–H145": 1.04, "F142–H143": 4.58, "N144–H145": 2.0, "Si85–N94": 2.92}, "stiff_vibrations_per_cm": [1315, 1657, 1660, 3159, 3444, 3524, 3566, 3574], "bonded_neighbours_Å": {"Si85": "F133 1.59, F142 1.60, N99 1.69, N79 1.71", "N94": "H145 1.04, Si88 1.70, Si91 1.70", "F142": "Si85 1.60", "H143": "N144 1.01", "N144": "H143 1.01, H146 1.01, H147 1.01", "H145": "N94 1.04"}, "bader_charges_e": {"Si85": 3.19, "N94": -2.06, "F142": -0.87, "H143": 0.42, "N144": -1.24, "H145": 0.52}, "gap_eV": {"r²SCAN+rVV10": 4.62, "HSE06-D3(BJ)": 5.03}, "dipole_e_Å": -0.49}, {"state": "the surface after the step", "is": "a minimum", "lengths_Å": {"Si85–F142": 1.59, "N94–H145": 1.01, "Si85–N94": 3.04}, "stiff_vibrations_per_cm": [3512, 3567], "bonded_neighbours_Å": {"Si85": "F142 1.59, F133 1.60, N99 1.69, N79 1.71", "N94": "H145 1.01, Si91 1.69, Si88 1.70", "F142": "Si85 1.59", "H145": "N94 1.01"}, "bader_charges_e": {"Si85": 3.19, "N94": -2.02, "F142": -0.87, "H145": 0.49}, "gap_eV": {"r²SCAN+rVV10": 4.61, "HSE06-D3(BJ)": 5.03}, "band_edges_from_the_vacuum_eV": {"r²SCAN+rVV10": {"highest_filled": -6.26, "lowest_empty": -1.65}, "HSE06-D3(BJ)": {"highest_filled": -6.92, "lowest_empty": -1.89}}, "dipole_e_Å": -0.93}, {"state": "the leaving gas", "is": "a molecule of NH₃", "lengths_Å": {"N144–H143": 1.01}, "stiff_vibrations_per_cm": [1663, 1666, 3452, 3573, 3577], "bonded_neighbours_Å": {"H143": "N144 1.01", "N144": "H147 1.01, H143 1.01, H146 1.01"}, "bader_charges_e": {"H143": 0.41, "N144": -1.24}, "homo_lumo_gap_eV": {"r²SCAN+rVV10": 6.21, "HSE06-D3(BJ)": 6.75}}]}, "structures": {"about": "Positions in Å of the reacting groups and the atoms that hold them, with the vacuum along +z. The minima and saddles are r²SCAN+rVV10's. The slab is periodic in its plane, so two bonded atoms may be printed a cell apart.", "the path's start": "N79 1.98 1.39 11.55; Si85 1.52 2.24 12.97; Si88 3.88 4.03 12.98; Si91 1.16 5.17 12.98; N94 2.19 3.81 13.14; N99 -0.16 2.40 12.94; F133 1.97 1.43 14.29; F142 -2.19 3.81 14.82; H143 -1.57 3.32 15.46; N144 -0.66 2.48 16.29; H145 0.24 2.30 15.85; H146 -0.49 2.87 17.20; H147 -1.12 1.59 16.40", "saddle 1": "N79 1.95 1.42 11.62; Si85 1.51 2.08 13.29; Si88 3.95 4.03 12.96; Si91 1.14 5.13 12.97; N94 2.24 3.78 13.36; N99 -0.14 2.40 12.88; F133 2.77 1.20 13.94; F142 0.96 2.06 14.91; H143 1.93 3.16 16.28; N144 2.30 4.07 16.00; H145 2.29 3.94 14.58; H146 1.66 4.79 16.31; H147 3.21 4.23 16.41", "saddle 2": "N79 1.91 1.34 11.59; Si85 1.43 1.90 13.19; Si88 3.93 4.01 12.98; Si91 1.10 5.09 12.97; N94 2.20 3.72 13.34; N99 -0.13 2.65 12.87; F133 2.80 1.42 14.04; F142 0.66 0.91 14.28; H143 1.60 2.39 16.19; N144 1.92 3.36 16.13; H145 2.17 3.72 14.42; H146 1.22 3.94 16.57; H147 2.77 3.43 16.67", "the path's end": "N79 1.84 1.22 11.56; Si85 1.03 1.37 13.06; Si88 3.93 4.03 13.03; Si91 1.15 5.21 13.01; N94 2.27 3.99 13.37; N99 -0.16 2.56 12.90; F133 2.03 1.44 14.30; F142 0.15 0.12 13.51; H143 1.95 2.76 16.80; N144 2.11 3.65 16.34; H145 2.12 3.65 14.34; H146 1.41 4.30 16.68; H147 3.01 3.99 16.64"}, "notes_on_the_results": {"doubts": ["The crystal's own narrow channels run straight through the slab, to its held back. Its lowest empty level lies at its back."]}, "run_times": ["search for the lowest product with the learned potential PET-MAD and D3(BJ) (143 atoms): 843 s on 16 vCPUs (AMD EPYC).", "search for the step's paths with the learned potential PET-MAD and D3(BJ) (147 atoms): 6,015 s on 16 vCPUs (AMD EPYC).", "starts for a second search with the learned potential PET-MAD and D3(BJ) (147 atoms): 407 s on 8 vCPUs (AMD EPYC).", "searches for saddles and their ends with a learned potential, and not DFT (147 atoms): 112 s on one shared H100.", "single points on a second search's paths with the learned potential PET-MAD and D3(BJ) (147 atoms): 107 s on 4 vCPUs (AMD EPYC).", "search for adsorbed complexes with the learned potential PET-MAD and D3(BJ), 2 runs (147 atoms): 824 to 1,074 s each on 16 vCPUs (AMD EPYC, Intel Xeon).", "single points of a molecule or a capped cluster in HSE06-D3(BJ), ωB97M-V, r²SCAN+rVV10, in a triple-zeta basis, in PySCF, 9 runs (2 to 23 atoms): 9 to 259 s each on 8 vCPUs (AMD EPYC, Intel Xeon).", "CCSD(T) of a molecule or a capped cluster in a triple-zeta basis, with MP2 in a quadruple-zeta one, in PySCF, 6 runs (17 to 23 atoms): 284 to 2,079 s each on 16 vCPUs (AMD EPYC, Intel Xeon).", "CCSD(T) of a molecule or a capped cluster in a triple-zeta basis, with MP2 in a quadruple-zeta one, in PySCF, 3 runs (2 to 4 atoms): 10 to 12 s each on 8 vCPUs (AMD EPYC, Intel Xeon)."]}